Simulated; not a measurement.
{"formula": "Sr2MoO5", "space_group": "P1", "property": "elastic stiffness", "method": {"name": "r²SCAN, from the stresses under strains of about 1% with the atoms relaxed, at 0 K", "program": "dft", "known_error": "In our tests of r²SCAN on semiconductors and insulators without moments, the bulk modulus was typically 6% from the measured one (167 crystals), and the shear modulus 4%, mostly too high (57)."}, "notes": ["The constants are the independent ones, in Voigt's notation, with x along a and y in the plane of a and b.", "The first three moduli are a polycrystal's, as Hill's means of Reuss's and Voigt's bounds, and they give the sound speeds and the Debye temperature. The hydrostatic bulk modulus is a single crystal's, in the limit of zero pressure. The minimum conductivity is Cahill's estimate of what vibrations alone would carry in the same solid fully disordered, at high temperature, and isn't the crystal's.", "An elastically stable crystal can still have unstable vibrations.", "The remaining notes are on the crystal's structure and ground state.", "The gap in r²SCAN is typically 20 to 30% too narrow, by our tests."], "structure": {"cell": {"a": 4.094, "b": 11.025, "c": 11.653, "alpha": 90.01, "beta": 90.03, "gamma": 90.13}, "sites": [["Sr", "1a", 0, 0, 0], ["Sr", "1a", 0.0018, 0.4998, 0.9296], ["Sr", "1a", 0.0087, 0.0083, 0.6485], ["Sr", "1a", 0.4815, 0.2941, 0.5], ["Sr", "1a", 0.4857, 0.2852, 0.1486], ["Sr", "1a", 0.4863, 0.7937, 0.43], ["Sr", "1a", 0.4991, 0.7855, 0.7813], ["Sr", "1a", 0.9906, 0.5084, 0.2809], ["Mo", "1a", 0.4266, 0.7272, 0.0953], ["Mo", "1a", 0.5748, 0.2271, 0.8344], ["Mo", "1a", 0.9138, 0.0664, 0.3347], ["Mo", "1a", 0.9155, 0.5668, 0.5953], ["O", "1a", 0.001, 0.8996, 0.8266], ["O", "1a", 0.0043, 0.2211, 0.8363], ["O", "1a", 0.4843, 0.0722, 0.3364], ["O", "1a", 0.486, 0.5731, 0.5936], ["O", "1a", 0.4944, 0.3943, 0.3265], ["O", "1a", 0.4941, 0.1672, 0.6947], ["O", "1a", 0.4956, 0.1366, 0.9606], ["O", "1a", 0.5008, 0.8846, 0.0755], ["O", "1a", 0.5019, 0.3845, 0.8539], ["O", "1a", 0.5049, 0.6365, 0.9692], ["O", "1a", 0.5056, 0.6674, 0.235], ["O", "1a", 0.507, 0.8942, 0.6032], ["O", "1a", 0.9861, 0.4092, 0.5759], ["O", "1a", 0.9912, 0.3993, 0.1029], ["O", "1a", 0.9888, 0.9092, 0.3545], ["O", "1a", 0.9917, 0.1572, 0.4608], ["O", "1a", 0.9939, 0.6569, 0.4688], ["O", "1a", 0.9969, 0.7211, 0.0933], ["O", "1a", 0.9951, 0.1265, 0.1951], ["O", "1a", 0.9984, 0.6268, 0.7348]], "relaxed_in": "r²SCAN", "starting_structure": "a calculated one from the Alexandria database"}, "values": {"bulk_modulus_GPa": 57.9, "shear_modulus_GPa": 30.5, "young_modulus_GPa": 77.8, "poisson_ratio": 0.28, "elastically_stable": true, "elastic_constants_GPa": {"C11": 108, "C12": 39.8, "C13": 38.7, "C22": 68.5, "C23": 46.9, "C33": 104, "C44": 32.1, "C55": 27.3, "C66": 51.5, "C14": 0.0, "C15": 0.7, "C16": 1.1, "C24": -0.1, "C25": 0.7, "C26": 1.4, "C34": 0.1, "C35": 0.0, "C36": -2.0, "C45": -1.3, "C46": 0.4, "C56": -0.1}, "density_g_per_cm3": 4.44, "hydrostatic_bulk_modulus_GPa": 56.7, "bulk_modulus_bounds_GPa": [56.7, 59.0], "shear_modulus_bounds_GPa": [28.5, 32.5], "universal_anisotropy_index": 0.75, "bulk_over_shear_modulus": 1.9, "young_moduli_along_x_y_z_GPa": [82.7, 41.9, 70.4], "linear_compressibilities_along_x_y_z_per_TPa": [4.46, 9.51, 3.65], "longitudinal_sound_speed_km_per_s": 4.71, "transverse_sound_speed_km_per_s": 2.62, "mean_sound_speed_km_per_s": 2.92, "debye_temperature_K": 342, "minimum_lattice_thermal_conductivity_W_per_m_K": 0.86}, "ground_state": {"method": "r²SCAN", "program": "dft", "energy_above_hull_meV_per_atom": 69, "magnetic_order": "none"}, "run_times": {"this_property": ["r²SCAN relaxation in a fixed cell for the elastic constants, 13 runs (32 atoms, 40 k-points): from 40 s (3 steps) to 80 s (6 steps) on 16 vCPUs (AMD EPYC), summing to 14 min."]}}